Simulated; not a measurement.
{"formula": "BaLa2O4", "space_group": "Fd-3m", "property": "point defect", "of": {"defect": "Mg on La's site"}, "method": {"name": "HSE06 supercell at one k-point, with the atoms held where r²SCAN left them after a search in PBEsol, and corrected for its size", "program": "VASP 6.6.1, with our DFT code for the band gap and the permittivities, and pydefect 0.10.1 for the correction"}, "notes": ["This Mg has no valence electron left to give once the defect's charge is −1, so at +1 the further holes are on the host's atoms. Only the nearest neighbours are listed, so longer bonds may be left out.", "The remaining notes are on the crystal's structure and ground state.", "The gap in r²SCAN is typically 20 to 30% too narrow, by our tests."], "caution": "Some of these results are doubtful; see the notes after them.", "values": {"host_band_gap_eV": 4.84, "stable_charges": [1, -1], "transition_levels": [{"charges": "+1/-1", "above_valence_band_eV": 1.23, "below_conduction_band_eV": 3.61}]}, "structure": {"origin_choice": 2, "cell": {"a": 10.492}, "sites": [["Ba", "8a", 0.125, 0.125, 0.125], ["La", "16d", 0.5, 0.5, 0.5], ["O", "32e", 0.2679, 0.2679, 0.2679]], "relaxed_in": "r²SCAN", "starting_structure": "a calculated one from the Materials Project"}, "ground_state": {"method": "r²SCAN", "program": "our DFT code", "energy_above_hull_meV_per_atom": 22, "magnetic_order": "none"}, "notes_on_the_results": {"notes": ["Charges from +3 to −1 were calculated, in a supercell of 56 atoms whose images lie 10.5 Å apart. There, at one mean-value k-point, away from Γ, VASP relaxed 20 defect structures with PBEsol, and then, with r²SCAN, the best at each charge that the defect held. A relaxation stops, often at its first step in the second functional, once it is predicted to gain under 4 meV more in the first or 8 meV in the second, and that gain is counted. One that runs out of steps may have up to 50 meV left. The size correction (after Kumagai and Oba) uses a static permittivity of 18.3.", "VASP then ran HSE06 on three of the defect's structures and on the perfect cell, with the atoms held. Those are the states that were stable in r²SCAN or might become so, and the hybrid hasn't tested any other charge. The valence-band top is the perfect cell's highest level, moved by r²SCAN's step from its k-point to the true top, and the gap of 4.8 eV is HSE06's by our DFT code.", "As the Fermi level rises through the gap, the defect's charge goes from +1 to −1. (+1/−1) lies 1.23 eV above the valence-band top and 3.61 eV below the conduction-band bottom. It takes more than one electron at once (negative U), and there the charge 0 lies 0.28 eV higher.", "Counting from the valence-band top, the study from r²SCAN's energies, in the same gap, has (+1/−1) at 1.11 eV.", "At a charge of −1, it has 5 O at 2.08 to 2.35 Å, where La had 6 O at 2.45 Å (of which 1 O is now 3.29 Å away), and lies 0.3 Å off the site. At a charge of +1, it has 5 O at 2.02 to 2.07 Å, where La had 6 O at 2.45 Å (of which 1 O is now 3.88 Å away), and lies 0.6 Å off the site, and 3 O atoms have moved 0.9 to 1.0 Å off their sites, and two O have formed a bond of 1.55 Å.", "At a charge of +1, HSE06 leaves a force of 0.8 eV/Å, net of any in the perfect cell, on an atom, so that state might gain up to some tenths of an eV by relaxing.", "Much of the conduction-band bottom lies on La, whose 4f levels r²SCAN misplaces, so the defect's levels are less sure than usual.", "HSE06 often makes so wide a gap too narrow, by a few tenths of an eV or, in the widest, by over 2 eV, so levels may lie further from one edge or both than is given, and one just inside the true gap may be missed.", "The remaining notes are on the crystal's structure and ground state.", "The crystal lies 22 meV per atom above another structure of this formula, one from the Materials Project in space group Pnma."], "on_the_method": {"known_error": "Only two deep acceptors' levels were checked, which were 0.06 and 0.13 eV deeper than measured."}}, "run_times": {"this_property": ["Our DFT code, r²SCAN single point (14 atoms, 3×3×3 k-mesh): 4 s on 4 vCPUs (Intel Xeon 6975P-C).", "Our DFT code, HSE06 single point with band energies (14 atoms, 16 k-points, bands at 1 k-point): 26 s on 16 vCPUs (AMD EPYC).", "Our DFT code, r²SCAN single point with band energies (14 atoms, 4×4×4 k-mesh, bands at 4 k-points): 9 s on 4 vCPUs (AMD EPYC).", "Our DFT code, r²SCAN DFPT Γ-point phonons, permittivity and Born charges with their ground state (14 atoms, 3×3×3 k-mesh, further k-points of its own for the field's response): 16 s on 16 vCPUs (AMD EPYC).", "pydefect, finite-size charge corrections, 22 runs: 2 to 4 s each on 4 vCPUs, summing to 52 s.", "Its runs, timed or not, include those on the perfect crystal, and the semilocal search for the defect's structures."]}}